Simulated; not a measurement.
{"material": "NiSb on 6H-SiC(000-1)", "family": "contacts to silicon carbide", "design": {"semiconductor": "6H-SiC", "face": "(000-1)", "contact": "NiSb"}, "name": "NiSb on 6H-SiC(000-1)", "semiconductor": "6H-SiC", "semiconductor_face": "(000-1)", "contact": "NiSb", "contact_structure": "NiAs type", "contact_space_group": "P6_3/mmc", "spin": "none, so any magnetic order is left out", "terminating_element": null, "segregated_element": null, "method": "Periodic cells of alternating semiconductor and contact, each with two interfaces and its own orientation of the contact, which takes the strain. The learned potential PET-MAD chose each cell's endings and arrangement. Our DFT code then relaxed all but the semiconductor's middle in r²SCAN (PAW, 480 eV). A barrier joins r²SCAN's Fermi level to the bulk's HSE06 band edges through the electrostatic potential in that middle, with spin–orbit coupling in the valence edge. It is the named face's, and the interface energy is the mean of that face's and the opposite one's. The interface energy is against the bulk semiconductor and the strained contact, whose strain energy is the learned potential's, at the chemical potentials given, which are in the middle of any range that is left free, and against the pure element for any added atoms. That with no reservoir has each cell at the potentials that favour it least, of those that the two crystals allow. A relaxation has settled once its forces are under 0.12 eV/Å and the next step promises under 0.03 eV, or once they are under 0.35 eV/Å and two steps have gained under 0.03 eV.", "check_against_measurements": {"summary": "This method failed its comparison with measurements on such contacts. Against 8 published barriers of cleanly laid or reacted contacts on bare 6H-SiC, it was 0.39 eV off (root mean square), and 0.18 eV too high on average. Seven more, on oxygen-covered 3C-SiC, were 0.71 eV too low. Over all 15, the difference between two contacts was 0.51 eV off, which is worse than the 0.41 eV of predicting none, and had the right sign in only 12 of 23 pairs that differ by 0.2 eV or more. Most compounds, and interface energies, are unchecked. The calculated gaps are 0.11 to 0.14 eV under the measured ones in Hara's thesis (Kyoto University). So these values are this method's, and aren't known to be a real contact's.", "properties": {}}, "notes": ["on this polar face the barrier is rough, as the potential's slope in the semiconductor's middle is followed in a straight line to the face", "every interface is clean and at 0 K; the search lets the outer 3 to 4 Å of each crystal mix, which for a reactive metal can take up most or all of the contact, as that may be only 11 Å thick", "the search is short and can miss the lowest arrangement, and the barriers have no image lowering or band bending", "the k-mesh is shifted to leave out the zone's centre, so states at a band's very edge aren't sampled; a negative barrier means that the Fermi level lies in the band, and its size is rough", "VASP supplied the band edges' small steps from the k-mesh to the true extrema, and the spin–orbit shift", "the search could add or remove outer atoms, so the element that meets the contact needn't be the one that usually ends this face"], "electron_barrier_eV": 1.17, "hole_barrier_eV": 1.74, "hse06_band_gap_eV": 2.91, "interface_energy_J_per_m2": 1.51, "interface_energy_with_no_reservoir_J_per_m2": 2.05, "values_are": "means over the cells", "cells_without_a_result": 0, "barrier_standard_error_eV": 0.19, "barrier_standard_error_is": "from the 0.27 eV by which such a contact's cells usually scatter", "chemical_potentials_against_the_elements_eV": {"Si": -0.36, "C": -0.36, "Ni": -0.25, "Sb": -0.25}, "cells": [{"contact_face": "(0001)", "contact_strains_percent": [3.5, 3.5], "area_angstrom2": 57.4, "formula": "C56Ni24Sb20Si63", "electron_barrier_eV": 1.27, "hole_barrier_eV": 1.64, "interface_energy_J_per_m2": 1.51, "rough_electron_barrier_at_the_opposite_face_eV": 0.9, "k_mesh": [4, 4, 1], "largest_force_eV_per_angstrom": 0.118, "relaxation_settled": true, "thickest_mixed_layer_angstrom": 0.0, "contact_atoms": 44, "contact_atoms_over_3.6_angstrom_from_the_semiconductors": 27, "structure_from_the_learned_potential": {"lattice_angstrom": [[6.153, 5.329, 0.0], [-7.692, 2.664, 0.0], [1.961, -2.537, 35.56]], "species": ["Ni", "Ni", "Ni", "Sb", "Sb", "Ni", "Sb", "Sb", "Ni", "Ni", "Si", "Si", "Si", "Si", "Si", "Si", "Si", "C", "C", "C", "C", "C", "C", "C", "Si", "Si", "Si", "Si", "Si", "Si", "Si", "C", "C", "C", "C", "C", "C", "C", "Si", "Si", "Si", "Si", "Si", "Si", "Si", "C", "C", "C", "C", "C", "C", "C", "Si", "Si", "Si", "Si", "Si", "Si", "Si", "C", "C", "C", "C", "C", "C", "C", "Si", "Si", "Si", "Si", "Si", "Si", "Si", "C", "C", "C", "C", "C", "C", "C", "Si", "Si", "Si", "Si", "Si", "Si", "Si", "C", "C", "C", "C", "C", "C", "C", "Si", "Si", "Si", "Si", "Si", "Si", "Si", "C", "C", "C", "C", "C", "C", "C", "Si", "Si", "Si", "Si", "Si", "Si", "Si", "C", "C", "C", "C", "C", "C", "C", "Si", "Si", "Si", "Si", "Si", "Si", "Si", "Ni", "Ni", "Ni", "Ni", "Ni", "Ni", "Sb", "Sb", "Sb", "Sb", "Ni", "Ni", "Ni", "Ni", "Sb", "Sb", "Sb", "Sb", "Ni", "Ni", "Ni", "Ni", "Sb", "Sb", "Sb", "Sb", "Ni", "Ni", "Ni", "Ni", "Sb", "Sb", "Sb", "Sb"], "cartesian_positions_angstrom": [[-4.517, 2.135, -14.286], [2.394, 3.375, -14.27], [-0.582, 0.854, -14.195], [-3.888, 4.285, -12.968], [-0.445, 7.004, -12.916], [-2.917, 6.766, -12.884], [3.193, 6.049, -12.865], [0.261, 2.815, -12.789], [-1.425, 4.65, -12.734], [2.6, 3.665, -11.894], [4.658, 4.414, -10.516], [-1.517, 4.447, -10.476], [-3.046, 1.733, -10.406], [-4.606, 4.41, -10.382], [-0.022, 7.123, -10.36], [0.023, 1.826, -10.362], [1.478, 4.466, -10.258], [-3.051, 3.525, -9.81], [-1.502, 0.865, -9.805], [3.098, 3.548, -9.791], [-1.536, 6.206, -9.766], [-6.15, 3.566, -9.766], [1.529, 6.248, -9.757], [-0.033, 3.576, -9.689], [-3.067, 3.546, -7.888], [-1.527, 0.879, -7.889], [-1.542, 6.214, -7.878], [3.076, 3.554, -7.879], [-6.152, 3.56, -7.86], [1.535, 6.23, -7.85], [-0.014, 3.562, -7.825], [3.081, 5.329, -7.268], [-3.078, 5.324, -7.27], [-4.61, 2.674, -7.255], [-7.688, 2.662, -7.256], [-1.545, 2.652, -7.248], [1.541, 2.671, -7.25], [-0.003, 5.341, -7.236], [-4.612, 2.669, -5.35], [-3.077, 5.327, -5.357], [-1.542, 2.659, -5.348], [-0.001, 5.334, -5.342], [0.001, -0.0, -5.352], [1.542, 2.666, -5.346], [3.08, 5.328, -5.355], [-6.152, 3.553, -4.724], [3.079, 3.553, -4.726], [-3.076, 3.554, -4.723], [-1.542, 6.218, -4.724], [-1.538, 0.885, -4.724], [-0.001, 3.552, -4.725], [1.542, 6.219, -4.725], [-6.153, 3.553, -2.831], [3.077, 3.553, -2.831], [-3.077, 3.553, -2.831], [-1.538, 6.217, -2.831], [-1.538, 0.888, -2.831], [0.0, 3.553, -2.831], [1.538, 6.217, -2.831], [0.0, 1.776, -2.204], [1.538, 4.441, -2.204], [-4.615, 4.441, -2.204], [4.615, 4.441, -2.204], [-3.077, 1.776, -2.204], [-1.538, 4.441, -2.204], [0.0, 7.105, -2.204], [0.0, 1.776, -0.317], [1.538, 4.441, -0.317], [-4.615, 4.441, -0.317], [4.615, 4.441, -0.317], [-3.077, 1.776, -0.317], [-1.538, 4.441, -0.317], [0.0, 7.105, -0.317], [-4.615, 2.664, 0.307], [-3.077, 5.329, 0.307], [-1.538, 2.664, 0.307], [0.0, 5.329, 0.307], [0.0, 0.0, 0.307], [1.538, 2.664, 0.307], [3.077, 5.329, 0.307], [-4.615, 2.664, 2.2], [-3.077, 5.329, 2.2], [-1.538, 2.664, 2.2], [0.0, 5.329, 2.2], [0.0, 0.0, 2.2], [1.538, 2.664, 2.2], [3.077, 5.329, 2.2], [0.0, 1.776, 2.831], [1.538, 4.441, 2.831], [-4.615, 4.441, 2.831], [4.615, 4.441, 2.831], [-3.077, 1.776, 2.831], [-1.538, 4.441, 2.831], [0.0, 7.105, 2.831], [0.007, 1.766, 4.724], [1.534, 4.436, 4.694], [-4.616, 4.426, 4.723], [4.615, 4.449, 4.727], [-3.061, 1.782, 4.722], [-1.55, 4.449, 4.72], [-0.011, 7.101, 4.723], [-6.149, 3.536, 5.384], [3.073, 3.546, 5.307], [-3.073, 3.554, 5.377], [-1.555, 6.22, 5.386], [-1.525, 0.898, 5.393], [-0.012, 3.549, 5.305], [1.545, 6.217, 5.291], [1.556, 6.208, 7.144], [-0.015, 3.558, 7.168], [3.06, 3.546, 7.171], [-3.077, 3.553, 7.287], [-6.133, 3.525, 7.301], [-1.57, 6.21, 7.305], [-1.514, 0.909, 7.317], [0.031, 5.334, 7.759], [1.508, 2.681, 7.776], [3.078, 5.308, 7.78], [-4.575, 2.599, 7.894], [-3.157, 5.329, 7.923], [-1.518, 2.713, 7.953], [-1.522, 7.982, 7.968], [0.318, 5.184, 9.597], [1.423, 3.007, 9.622], [2.87, 5.258, 9.642], [-4.244, 2.15, 9.751], [-3.671, 5.337, 9.82], [-1.317, 3.114, 9.863], [-1.426, 7.913, 9.89], [-5.365, 3.893, 10.532], [-1.629, 5.374, 10.618], [4.423, 4.68, 11.09], [0.116, 1.852, 11.115], [0.178, 6.83, 11.122], [-3.08, 3.454, 11.217], [-1.842, 1.658, 12.599], [1.278, 4.499, 12.653], [-5.547, 3.242, 12.886], [-2.461, 5.71, 12.893], [0.472, 2.279, 13.807], [3.594, 4.83, 13.802], [-0.159, 6.272, 13.855], [-3.242, 3.516, 13.903], [2.84, 2.704, 15.148], [-0.935, 4.011, 15.117], [5.94, 5.369, 15.122], [2.119, 6.641, 15.127], [0.57, 2.237, 16.374], [-3.281, 3.576, 16.374], [3.656, 4.913, 16.347], [-0.198, 6.232, 16.362], [-5.6, 3.138, 17.616], [-1.711, 1.8, 17.62], [-2.512, 5.797, 17.628], [1.334, 4.445, 17.618], [0.584, 2.252, 18.956], [-3.257, 3.58, 18.831], [3.662, 4.886, 18.808], [-0.234, 6.233, 18.833], [2.892, 2.677, 20.075], [-0.97, 4.037, 20.071], [5.968, 5.352, 20.07], [2.074, 6.679, 20.029]]}, "structure_relaxed_in_r2scan": {"lattice_angstrom": [[6.153, 5.329, 0.0], [-7.692, 2.664, 0.0], [1.943, -2.561, 35.589]], "species": ["Ni", "Ni", "Ni", "Sb", "Sb", "Ni", "Sb", "Sb", "Ni", "Ni", "Si", "Si", "Si", "Si", "Si", "Si", "Si", "C", "C", "C", "C", "C", "C", "C", "Si", "Si", "Si", "Si", "Si", "Si", "Si", "C", "C", "C", "C", "C", "C", "C", "Si", "Si", "Si", "Si", "Si", "Si", "Si", "C", "C", "C", "C", "C", "C", "C", "Si", "Si", "Si", "Si", "Si", "Si", "Si", "C", "C", "C", "C", "C", "C", "C", "Si", "Si", "Si", "Si", "Si", "Si", "Si", "C", "C", "C", "C", "C", "C", "C", "Si", "Si", "Si", "Si", "Si", "Si", "Si", "C", "C", "C", "C", "C", "C", "C", "Si", "Si", "Si", "Si", "Si", "Si", "Si", "C", "C", "C", "C", "C", "C", "C", "Si", "Si", "Si", "Si", "Si", "Si", "Si", "C", "C", "C", "C", "C", "C", "C", "Si", "Si", "Si", "Si", "Si", "Si", "Si", "Ni", "Ni", "Ni", "Ni", "Ni", "Ni", "Sb", "Sb", "Sb", "Sb", "Ni", "Ni", "Ni", "Ni", "Sb", "Sb", "Sb", "Sb", "Ni", "Ni", "Ni", "Ni", "Sb", "Sb", "Sb", "Sb", "Ni", "Ni", "Ni", "Ni", "Sb", "Sb", "Sb", "Sb"], "cartesian_positions_angstrom": [[-4.54, 2.134, -14.32], [2.405, 3.381, -14.289], [-0.589, 0.856, -14.21], [-3.864, 4.287, -13.007], [-0.437, 7.006, -12.918], [-2.913, 6.762, -12.865], [3.175, 6.017, -12.905], [0.25, 2.818, -12.786], [-1.422, 4.671, -12.69], [2.613, 3.627, -11.872], [4.664, 4.415, -10.515], [-1.515, 4.444, -10.466], [-3.048, 1.726, -10.424], [-4.611, 4.41, -10.387], [-0.022, 7.124, -10.371], [0.021, 1.833, -10.368], [1.471, 4.462, -10.262], [-3.058, 3.527, -9.806], [-1.505, 0.867, -9.802], [3.099, 3.549, -9.79], [-1.532, 6.207, -9.755], [-6.152, 3.567, -9.76], [1.529, 6.243, -9.754], [-0.031, 3.573, -9.67], [-3.068, 3.542, -7.894], [-1.526, 0.879, -7.9], [-1.54, 6.215, -7.879], [3.075, 3.551, -7.887], [-6.153, 3.56, -7.866], [1.532, 6.228, -7.858], [-0.015, 3.564, -7.823], [3.08, 5.328, -7.265], [-3.079, 5.323, -7.262], [-4.612, 2.673, -7.246], [-7.689, 2.664, -7.248], [-1.546, 2.651, -7.239], [1.54, 2.67, -7.239], [-0.003, 5.341, -7.223], [-4.613, 2.668, -5.352], [-3.078, 5.327, -5.359], [-1.544, 2.659, -5.349], [-0.001, 5.335, -5.342], [0.0, -0.0, -5.355], [1.541, 2.666, -5.349], [3.08, 5.328, -5.36], [-6.153, 3.552, -4.719], [3.079, 3.554, -4.722], [-3.077, 3.554, -4.719], [-1.542, 6.218, -4.719], [-1.538, 0.885, -4.719], [-0.002, 3.552, -4.72], [1.543, 6.219, -4.72], [-6.153, 3.553, -2.831], [3.077, 3.553, -2.831], [-3.077, 3.553, -2.831], [-1.538, 6.217, -2.831], [-1.538, 0.888, -2.831], [0.0, 3.553, -2.831], [1.538, 6.217, -2.831], [0.0, 1.776, -2.204], [1.538, 4.441, -2.204], [-4.615, 4.441, -2.204], [4.615, 4.441, -2.204], [-3.077, 1.776, -2.204], [-1.538, 4.441, -2.204], [0.0, 7.105, -2.204], [0.0, 1.776, -0.317], [1.538, 4.441, -0.317], [-4.615, 4.441, -0.317], [4.615, 4.441, -0.317], [-3.077, 1.776, -0.317], [-1.538, 4.441, -0.317], [0.0, 7.105, -0.317], [-4.615, 2.664, 0.307], [-3.077, 5.329, 0.307], [-1.538, 2.664, 0.307], [0.0, 5.329, 0.307], [0.0, 0.0, 0.307], [1.538, 2.664, 0.307], [3.077, 5.329, 0.307], [-4.615, 2.664, 2.2], [-3.077, 5.329, 2.2], [-1.538, 2.664, 2.2], [0.0, 5.329, 2.2], [0.0, 0.0, 2.2], [1.538, 2.664, 2.2], [3.077, 5.329, 2.2], [0.0, 1.776, 2.831], [1.538, 4.441, 2.831], [-4.615, 4.441, 2.831], [4.615, 4.441, 2.831], [-3.077, 1.776, 2.831], [-1.538, 4.441, 2.831], [0.0, 7.105, 2.831], [0.01, 1.77, 4.729], [1.54, 4.44, 4.698], [-4.613, 4.43, 4.727], [4.622, 4.451, 4.732], [-3.057, 1.784, 4.726], [-1.547, 4.451, 4.725], [-0.006, 7.106, 4.729], [-6.144, 3.541, 5.386], [3.078, 3.549, 5.302], [-3.07, 3.556, 5.373], [-1.549, 6.222, 5.387], [-1.519, 0.901, 5.389], [-0.007, 3.555, 5.303], [1.55, 6.22, 5.289], [1.564, 6.212, 7.142], [-0.003, 3.562, 7.166], [3.07, 3.551, 7.166], [-3.07, 3.554, 7.288], [-6.126, 3.532, 7.314], [-1.559, 6.215, 7.316], [-1.506, 0.914, 7.318], [0.043, 5.335, 7.761], [1.52, 2.691, 7.778], [3.086, 5.314, 7.77], [-4.566, 2.598, 7.89], [-3.152, 5.33, 7.917], [-1.506, 2.722, 7.944], [-1.515, 7.988, 7.976], [0.31, 5.178, 9.605], [1.442, 3.02, 9.63], [2.906, 5.266, 9.635], [-4.236, 2.148, 9.756], [-3.667, 5.332, 9.812], [-1.303, 3.14, 9.853], [-1.444, 7.937, 9.899], [-5.355, 3.895, 10.521], [-1.638, 5.402, 10.614], [4.43, 4.681, 11.093], [0.133, 1.876, 11.12], [0.159, 6.856, 11.098], [-3.069, 3.469, 11.214], [-1.852, 1.666, 12.57], [1.224, 4.474, 12.633], [-5.594, 3.233, 12.875], [-2.512, 5.685, 12.882], [0.446, 2.277, 13.802], [3.546, 4.811, 13.745], [-0.195, 6.27, 13.825], [-3.282, 3.488, 13.894], [2.804, 2.713, 15.122], [-0.954, 3.992, 15.101], [5.935, 5.358, 15.105], [2.089, 6.623, 15.104], [0.562, 2.229, 16.382], [-3.325, 3.578, 16.365], [3.652, 4.915, 16.316], [-0.203, 6.21, 16.36], [-5.621, 3.112, 17.619], [-1.718, 1.801, 17.636], [-2.511, 5.792, 17.617], [1.337, 4.423, 17.62], [0.572, 2.224, 18.966], [-3.254, 3.589, 18.82], [3.678, 4.875, 18.786], [-0.246, 6.201, 18.846], [2.885, 2.662, 20.09], [-0.991, 4.012, 20.096], [5.943, 5.315, 20.078], [2.069, 6.666, 20.049]]}}, {"contact_face": "(10-10)", "contact_strains_percent": [4.4, 4.1], "area_angstrom2": 65.6, "formula": "C64Ni32Sb24Si72", "electron_barrier_eV": 1.07, "hole_barrier_eV": 1.84, "interface_energy_J_per_m2": 1.5, "rough_electron_barrier_at_the_opposite_face_eV": 0.77, "k_mesh": [6, 2, 1], "largest_force_eV_per_angstrom": 0.066, "relaxation_settled": true, "thickest_mixed_layer_angstrom": 0.0, "contact_atoms": 56, "contact_atoms_over_3.6_angstrom_from_the_semiconductors": 36, "structure_from_the_learned_potential": {"lattice_angstrom": [[4.615, 2.664, 0.0], [-6.153, 10.658, 0.0], [-1.124, 0.535, 36.532]], "species": ["Ni", "Ni", "Ni", "Ni", "Ni", "Ni", "Sb", "Sb", "Sb", "Sb", "Sb", "Sb", "Ni", "Ni", "Ni", "Ni", "Ni", "Ni", "Ni", "Si", "Si", "Si", "Si", "Si", "Si", "Si", "Si", "C", "C", "C", "C", "C", "C", "C", "C", "Si", "Si", "Si", "Si", "Si", "Si", "Si", "Si", "C", "C", "C", "C", "C", "C", "C", "C", "Si", "Si", "Si", "Si", "Si", "Si", "Si", "Si", "C", "C", "C", "C", "C", "C", "C", "C", "Si", "Si", "Si", "Si", "Si", "Si", "Si", "Si", "C", "C", "C", "C", "C", "C", "C", "C", "Si", "Si", "Si", "Si", "Si", "Si", "Si", "Si", "C", "C", "C", "C", "C", "C", "C", "C", "Si", "Si", "Si", "Si", "Si", "Si", "Si", "Si", "C", "C", "C", "C", "C", "C", "C", "C", "Si", "Si", "Si", "Si", "Si", "Si", "Si", "Si", "C", "C", "C", "C", "C", "C", "C", "C", "Si", "Si", "Si", "Si", "Si", "Si", "Si", "Si", "C", "C", "C", "C", "C", "C", "C", "C", "Si", "Si", "Si", "Si", "Si", "Si", "Si", "Si", "Ni", "Ni", "Ni", "Ni", "Ni", "Ni", "Ni", "Sb", "Sb", "Sb", "Sb", "Sb", "Sb", "Ni", "Ni", "Ni", "Ni", "Ni", "Ni", "Sb", "Sb", "Sb", "Sb", "Sb", "Sb", "Ni", "Ni", "Ni", "Ni", "Ni", "Ni", "Sb", "Sb", "Sb", "Sb", "Sb", "Sb"], "cartesian_positions_angstrom": [[2.535, 5.155, -15.406], [-1.86, 7.29, -15.314], [0.233, 3.807, -15.364], [-3.907, 10.851, -15.242], [-1.565, 12.12, -15.249], [0.407, 8.746, -15.237], [2.463, 2.703, -14.436], [0.376, 6.292, -14.394], [-1.795, 9.635, -14.137], [-0.959, 3.108, -13.154], [-2.99, 6.608, -13.029], [-5.134, 10.163, -12.973], [1.362, 4.433, -12.821], [-2.797, 11.526, -12.751], [1.132, 1.966, -12.386], [-0.824, 5.548, -12.303], [1.51, 6.815, -12.099], [3.474, 3.356, -12.058], [-3.037, 9.004, -11.896], [1.513, 4.414, -10.532], [-3.095, 12.368, -10.482], [-0.013, 7.088, -10.443], [-1.567, 9.787, -10.373], [-3.095, 7.116, -10.345], [0.033, 1.775, -10.352], [-1.521, 4.475, -10.347], [-4.639, 9.763, -10.29], [3.063, 3.533, -9.825], [-0.028, 8.883, -9.811], [1.542, 6.202, -9.808], [-1.552, 6.252, -9.741], [-1.552, 11.535, -9.747], [-0.002, 3.555, -9.757], [-3.093, 8.879, -9.712], [-4.607, 11.528, -9.718], [3.075, 3.548, -7.912], [1.542, 6.214, -7.898], [-0.006, 8.883, -7.879], [0.005, 3.555, -7.874], [-1.545, 11.547, -7.85], [-1.536, 6.227, -7.846], [1.541, 0.89, -7.838], [-3.078, 8.885, -7.822], [1.534, 7.992, -7.269], [3.077, 5.324, -7.275], [0.005, 5.334, -7.26], [-1.535, 8.001, -7.241], [4.608, 2.667, -7.253], [-0.003, 10.654, -7.247], [1.544, 2.67, -7.255], [-3.075, 10.658, -7.229], [-4.616, 7.991, -5.343], [-3.076, 10.66, -5.335], [-3.077, 5.326, -5.357], [-1.534, 7.995, -5.34], [-1.538, 2.663, -5.364], [0.005, 5.33, -5.355], [-0.004, 0.004, -5.35], [1.542, 2.67, -5.354], [-1.537, 11.548, -4.72], [1.537, 0.891, -4.723], [0.003, 8.88, -4.721], [-3.077, 8.88, -4.719], [1.541, 6.217, -4.727], [-1.538, 6.215, -4.727], [3.077, 3.555, -4.722], [-0.001, 3.553, -4.729], [-1.538, 11.546, -2.831], [1.538, 0.888, -2.831], [0.0, 8.882, -2.831], [-3.077, 8.882, -2.831], [1.538, 6.217, -2.831], [-1.538, 6.217, -2.831], [3.077, 3.553, -2.831], [0.0, 3.553, -2.831], [-3.077, 12.434, -2.204], [0.0, 1.776, -2.204], [-1.538, 9.77, -2.204], [-4.615, 9.77, -2.204], [0.0, 7.105, -2.204], [-3.077, 7.105, -2.204], [1.538, 4.441, -2.204], [-1.538, 4.441, -2.204], [-3.077, 12.434, -0.317], [0.0, 1.776, -0.317], [-1.538, 9.77, -0.317], [-4.615, 9.77, -0.317], [0.0, 7.105, -0.317], [-3.077, 7.105, -0.317], [1.538, 4.441, -0.317], [-1.538, 4.441, -0.317], [-4.615, 7.993, 0.307], [-3.077, 10.658, 0.307], [-3.077, 5.329, 0.307], [-1.538, 7.993, 0.307], [-1.538, 2.664, 0.307], [0.0, 5.329, 0.307], [0.0, 0.0, 0.307], [1.538, 2.664, 0.307], [-4.615, 7.993, 2.2], [-3.077, 10.658, 2.2], [-3.077, 5.329, 2.2], [-1.538, 7.993, 2.2], [-1.538, 2.664, 2.2], [0.0, 5.329, 2.2], [0.0, 0.0, 2.2], [1.538, 2.664, 2.2], [-3.077, 12.434, 2.831], [0.0, 1.776, 2.831], [-1.538, 9.77, 2.831], [-4.615, 9.77, 2.831], [0.0, 7.105, 2.831], [-3.077, 7.105, 2.831], [1.538, 4.441, 2.831], [-1.538, 4.441, 2.831], [-3.077, 12.43, 4.746], [0.008, 1.765, 4.724], [-1.541, 9.78, 4.727], [-4.622, 9.779, 4.728], [-0.004, 7.105, 4.706], [-3.086, 7.104, 4.7], [1.549, 4.426, 4.711], [-1.536, 4.434, 4.69], [-1.532, 11.559, 5.396], [1.535, 0.887, 5.41], [-0.004, 8.886, 5.351], [-3.089, 8.879, 5.328], [1.547, 6.208, 5.303], [-1.551, 6.208, 5.303], [3.093, 3.547, 5.381], [-0.001, 3.543, 5.323], [1.544, 6.202, 7.164], [-1.564, 6.194, 7.168], [-3.091, 8.863, 7.2], [-0.011, 3.56, 7.193], [-0.012, 8.874, 7.24], [3.112, 3.559, 7.286], [-1.519, 11.568, 7.314], [1.543, 0.894, 7.34], [-0.021, 5.348, 7.735], [-1.558, 7.944, 7.766], [1.523, 7.957, 7.811], [-3.051, 10.637, 7.861], [1.541, 2.71, 7.868], [-1.532, 2.676, 7.874], [-4.608, 7.985, 7.942], [0.012, 0.018, 8.052], [0.21, 5.389, 9.58], [-1.737, 8.04, 9.616], [-2.75, 10.199, 9.646], [1.364, 3.22, 9.648], [1.462, 7.688, 9.668], [2.91, 5.397, 9.789], [-4.521, 8.005, 9.894], [0.027, 0.076, 10.068], [-1.385, 4.666, 10.96], [-2.966, 6.74, 11.019], [-0.262, 7.134, 11.021], [0.116, 2.336, 11.197], [-4.251, 9.879, 11.219], [-1.768, 11.325, 11.237], [2.785, 3.526, 11.262], [2.221, 1.395, 12.498], [-1.884, 8.748, 12.462], [0.564, 4.846, 12.494], [-3.133, 5.413, 13.36], [-5.181, 9.031, 13.574], [-0.952, 1.828, 13.578], [-0.889, 4.295, 14.556], [-3.01, 7.872, 14.591], [3.449, 2.099, 14.702], [-0.661, 9.192, 14.658], [1.435, 5.679, 14.672], [1.165, 0.758, 14.751], [-0.814, 6.742, 15.602], [-2.825, 10.298, 15.719], [1.29, 3.226, 15.708], [-4.106, 7.207, 16.86], [-0.012, 0.086, 16.932], [-2.045, 3.67, 16.854], [-3.982, 9.626, 17.965], [0.132, 2.543, 17.921], [-1.926, 6.108, 17.875], [-1.67, 10.974, 17.944], [2.44, 3.874, 17.951], [0.36, 7.441, 17.884], [-1.793, 8.545, 18.994], [2.301, 1.407, 19.021], [0.241, 4.998, 18.919], [-5.145, 8.985, 20.2], [-1.002, 1.861, 20.157], [-3.098, 5.454, 20.11]]}, "structure_relaxed_in_r2scan": {"lattice_angstrom": [[4.615, 2.664, 0.0], [-6.153, 10.658, 0.0], [-1.124, 0.551, 36.581]], "species": ["Ni", "Ni", "Ni", "Ni", "Ni", "Ni", "Sb", "Sb", "Sb", "Sb", "Sb", "Sb", "Ni", "Ni", "Ni", "Ni", "Ni", "Ni", "Ni", "Si", "Si", "Si", "Si", "Si", "Si", "Si", "Si", "C", "C", "C", "C", "C", "C", "C", "C", "Si", "Si", "Si", "Si", "Si", "Si", "Si", "Si", "C", "C", "C", "C", "C", "C", "C", "C", "Si", "Si", "Si", "Si", "Si", "Si", "Si", "Si", "C", "C", "C", "C", "C", "C", "C", "C", "Si", "Si", "Si", "Si", "Si", "Si", "Si", "Si", "C", "C", "C", "C", "C", "C", "C", "C", "Si", "Si", "Si", "Si", "Si", "Si", "Si", "Si", "C", "C", "C", "C", "C", "C", "C", "C", "Si", "Si", "Si", "Si", "Si", "Si", "Si", "Si", "C", "C", "C", "C", "C", "C", "C", "C", "Si", "Si", "Si", "Si", "Si", "Si", "Si", "Si", "C", "C", "C", "C", "C", "C", "C", "C", "Si", "Si", "Si", "Si", "Si", "Si", "Si", "Si", "C", "C", "C", "C", "C", "C", "C", "C", "Si", "Si", "Si", "Si", "Si", "Si", "Si", "Si", "Ni", "Ni", "Ni", "Ni", "Ni", "Ni", "Ni", "Sb", "Sb", "Sb", "Sb", "Sb", "Sb", "Ni", "Ni", "Ni", "Ni", "Ni", "Ni", "Sb", "Sb", "Sb", "Sb", "Sb", "Sb", "Ni", "Ni", "Ni", "Ni", "Ni", "Ni", "Sb", "Sb", "Sb", "Sb", "Sb", "Sb"], "cartesian_positions_angstrom": [[2.504, 5.136, -15.452], [-1.86, 7.265, -15.308], [0.224, 3.776, -15.362], [-3.938, 10.857, -15.211], [-1.562, 12.073, -15.218], [0.389, 8.738, -15.226], [2.471, 2.713, -14.44], [0.38, 6.28, -14.412], [-1.812, 9.612, -14.104], [-0.988, 3.087, -13.193], [-3.005, 6.594, -13.019], [-5.14, 10.159, -12.948], [1.378, 4.442, -12.848], [-2.816, 11.541, -12.756], [1.09, 1.975, -12.428], [-0.84, 5.479, -12.356], [1.499, 6.815, -12.101], [3.463, 3.367, -12.037], [-3.052, 8.974, -11.843], [1.512, 4.422, -10.548], [-3.086, 12.346, -10.492], [-0.025, 7.089, -10.453], [-1.558, 9.786, -10.369], [-3.096, 7.105, -10.334], [0.052, 1.78, -10.367], [-1.518, 4.49, -10.366], [-4.649, 9.766, -10.285], [3.07, 3.531, -9.84], [-0.029, 8.878, -9.796], [1.546, 6.202, -9.81], [-1.558, 6.254, -9.72], [-1.549, 11.529, -9.732], [-0.0, 3.558, -9.769], [-3.097, 8.88, -9.714], [-4.602, 11.526, -9.707], [3.08, 3.546, -7.926], [1.544, 6.215, -7.906], [-0.008, 8.881, -7.876], [0.006, 3.557, -7.885], [-1.542, 11.545, -7.847], [-1.538, 6.23, -7.845], [1.546, 0.89, -7.84], [-3.077, 8.887, -7.828], [1.534, 7.991, -7.259], [3.079, 5.323, -7.276], [0.005, 5.335, -7.257], [-1.538, 8.003, -7.23], [4.611, 2.668, -7.248], [0.001, 10.654, -7.237], [1.546, 2.673, -7.256], [-3.073, 10.658, -7.22], [-4.615, 7.991, -5.341], [-3.076, 10.66, -5.334], [-3.078, 5.325, -5.356], [-1.536, 7.996, -5.339], [-1.537, 2.662, -5.368], [0.005, 5.33, -5.358], [-0.005, 0.005, -5.352], [1.543, 2.672, -5.357], [-1.537, 11.549, -4.717], [1.537, 0.892, -4.722], [0.003, 8.88, -4.717], [-3.077, 8.881, -4.714], [1.542, 6.216, -4.726], [-1.538, 6.216, -4.725], [3.077, 3.556, -4.721], [-0.0, 3.553, -4.729], [-1.538, 11.546, -2.831], [1.538, 0.888, -2.831], [0.0, 8.882, -2.831], [-3.077, 8.882, -2.831], [1.538, 6.217, -2.831], [-1.538, 6.217, -2.831], [3.077, 3.553, -2.831], [0.0, 3.553, -2.831], [-3.077, 12.434, -2.204], [0.0, 1.776, -2.204], [-1.538, 9.77, -2.204], [-4.615, 9.77, -2.204], [0.0, 7.105, -2.204], [-3.077, 7.105, -2.204], [1.538, 4.441, -2.204], [-1.538, 4.441, -2.204], [-3.077, 12.434, -0.317], [0.0, 1.776, -0.317], [-1.538, 9.77, -0.317], [-4.615, 9.77, -0.317], [0.0, 7.105, -0.317], [-3.077, 7.105, -0.317], [1.538, 4.441, -0.317], [-1.538, 4.441, -0.317], [-4.615, 7.993, 0.307], [-3.077, 10.658, 0.307], [-3.077, 5.329, 0.307], [-1.538, 7.993, 0.307], [-1.538, 2.664, 0.307], [0.0, 5.329, 0.307], [0.0, 0.0, 0.307], [1.538, 2.664, 0.307], [-4.615, 7.993, 2.2], [-3.077, 10.658, 2.2], [-3.077, 5.329, 2.2], [-1.538, 7.993, 2.2], [-1.538, 2.664, 2.2], [0.0, 5.329, 2.2], [0.0, 0.0, 2.2], [1.538, 2.664, 2.2], [-3.077, 12.434, 2.831], [0.0, 1.776, 2.831], [-1.538, 9.77, 2.831], [-4.615, 9.77, 2.831], [0.0, 7.105, 2.831], [-3.077, 7.105, 2.831], [1.538, 4.441, 2.831], [-1.538, 4.441, 2.831], [-3.075, 12.433, 4.747], [0.008, 1.768, 4.726], [-1.541, 9.782, 4.728], [-4.62, 9.782, 4.729], [-0.006, 7.105, 4.712], [-3.084, 7.105, 4.702], [1.548, 4.429, 4.717], [-1.536, 4.437, 4.695], [-1.53, 11.561, 5.386], [1.538, 0.891, 5.401], [-0.004, 8.889, 5.343], [-3.087, 8.88, 5.321], [1.546, 6.211, 5.307], [-1.553, 6.208, 5.306], [3.093, 3.55, 5.374], [-0.003, 3.546, 5.323], [1.541, 6.204, 7.171], [-1.563, 6.197, 7.177], [-3.087, 8.871, 7.192], [-0.012, 3.555, 7.197], [-0.011, 8.879, 7.232], [3.114, 3.562, 7.283], [-1.517, 11.572, 7.305], [1.548, 0.897, 7.335], [-0.021, 5.342, 7.741], [-1.556, 7.953, 7.763], [1.518, 7.962, 7.814], [-3.046, 10.64, 7.85], [1.543, 2.713, 7.86], [-1.535, 2.676, 7.879], [-4.603, 7.994, 7.923], [0.018, 0.02, 8.032], [0.173, 5.347, 9.584], [-1.721, 8.067, 9.609], [-2.748, 10.233, 9.646], [1.393, 3.195, 9.654], [1.429, 7.748, 9.672], [2.928, 5.368, 9.8], [-4.529, 8.031, 9.867], [0.056, 0.075, 10.035], [-1.436, 4.646, 10.948], [-2.966, 6.805, 11.016], [-0.28, 7.078, 10.977], [0.142, 2.381, 11.244], [-4.214, 9.859, 11.242], [-1.784, 11.376, 11.229], [2.854, 3.484, 11.24], [2.218, 1.39, 12.541], [-1.833, 8.747, 12.468], [0.497, 4.832, 12.52], [-3.059, 5.442, 13.4], [-5.188, 9.022, 13.58], [-0.974, 1.82, 13.588], [-0.899, 4.309, 14.63], [-3.001, 7.883, 14.593], [3.458, 2.084, 14.725], [-0.641, 9.191, 14.674], [1.44, 5.664, 14.674], [1.144, 0.751, 14.782], [-0.792, 6.761, 15.635], [-2.838, 10.287, 15.755], [1.299, 3.217, 15.748], [-4.105, 7.218, 16.884], [-0.017, 0.075, 16.978], [-2.073, 3.644, 16.89], [-3.99, 9.63, 18.026], [0.12, 2.528, 17.944], [-1.942, 6.098, 17.884], [-1.671, 10.972, 17.979], [2.434, 3.857, 18.003], [0.351, 7.442, 17.938], [-1.791, 8.549, 19.028], [2.303, 1.403, 19.072], [0.212, 4.981, 18.933], [-5.145, 8.989, 20.269], [-1.002, 1.851, 20.211], [-3.096, 5.462, 20.15]]}}], "notes_on_the_results": {"notes": ["the search could add or remove atoms at the chemical potentials given, as if from a reservoir, and the interface energy includes what that gained; had the two crystals been their only source, with pure elements left over, the same cells would give 2.05 J/m², or less if those elements reacted in turn"]}, "run_times": ["structure search with the learned potential PET-MAD, 2 runs (163 to 192 atoms): 753 to 877 s each on 16 vCPUs (AMD EPYC).", "r²SCAN relaxation in our DFT code, 2 runs (163 to 192 atoms): 102 to 342 s each on 16 vCPUs (Intel Xeon).", "r²SCAN single point in our DFT code (163 atoms): 1,617 s on 16 vCPUs (Intel Xeon).", "r²SCAN single point in our DFT code (192 atoms): 264 s on 16 vCPUs (Intel Xeon)."]}